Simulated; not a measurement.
{"fragment": "SiH2Br", "formula": "SiH2Br", "face": "C49-TiSi₂(021)", "about": "Part of a network of reactions for the thermal atomic layer deposition of TiSi2 on itself. The slab was cut from the crystal at rev-vdW-DF2's lattice (a = 3.537, b = 13.585, c = 3.572 Å), and is 8.6 Å thick, with its lowest 56% of atoms held and Si outermost. In rev-vdW-DF2 it had the lowest surface energy, by only 0.1%, of 34 endings of 9 low-index faces that aren't polar, each in its smallest cell, at chemical potentials midway between those of the film's equilibria with its two neighbouring solids. In rev-vdW-DF2's tests of this slab with Cl, CO and an adatom, a finer k-mesh than the energies' moved an energy of adsorption by up to 0.010 eV (0.7%), a wider cell (where the site was the same) by 0.01 eV (0.8%), and more held layers by 0.04 eV (3.3%), where the percentages are of those energies' mean size. By rev-vdW-DF2's static energies this ending would take up more Si even at the film's Si-poor limit, so a lone fragment here binds to a face that would probably be partly covered. The solid TiSi2 of a cycle's reactions is the usual form, against which this one's static energy is -0.015 eV an atom in rev-vdW-DF2. The film is taken to be this form of the crystal, though it may grow in another, or be amorphous.", "method": "Plane-wave PAW DFT. rev-vdW-DF2 made the structures and vibrations, from starts that learned potentials proposed, and r²SCAN+rVV10, optB88-vdW and RPBE are single points on those structures. optB88-vdW is close kin to rev-vdW-DF2, so their agreement shows little, and RPBE has no dispersion, so it binds large fragments too weakly. A star marks what is adsorbed. Each fragment is alone in its cell on a clean face, where a film that grows is crowded and rough. Energies are electronic, with no zero-point energy unless they say so. The slab is Ti30Si60, with its lowest 50 atoms held, in a cell of 1.36 nm² by 25 Å, with a dipole correction. Its k-mesh is 2×2 shifted for structures and 3×3 for energies, which are extrapolated from a Gaussian smearing of 0.2 eV. Each energy had a search for lower electronic states. rev-vdW-DF2's also tested for a magnet, and the other methods have spin only where it found one. Free molecules and solids were relaxed in rev-vdW-DF2 too, in cells and meshes of their own, and each method has one cutoff for them and the slab. Atoms count as bonded within 1.22 times the sum of their covalent radii plus 0.1 Å, and hollows of different stacking aren't told apart. Wavenumbers are with the slab held still, so by the reduced mass the stretch of a bond to one of its atoms is too low, by up to about half where that atom is much the lighter.", "search": "The learned potential PET-MAD relaxed 40 starts, which were made by docking it at random sites. It then tried 16 changes to the lowest. Another learned potential relaxed 96 more starts. DFT relaxed 5 of the proposed structures.", "known_errors": ["Against 9 binding energies of H, O and small molecules on Ru, Rh and Ir, derived from measurements, the mean absolute error was 0.33 eV (29% of the mean size) in rev-vdW-DF2, 0.49 (43%) in r²SCAN+rVV10, 0.33 (29%) in optB88-vdW and 0.29 (25%) in RPBE. In rev-vdW-DF2, all of them were too strong. RPBE's error is mostly that of NH₃ and two alkanes, which it binds too weakly or not at all. In rev-vdW-DF2, 7 differences between them of over 0.2 eV (0.61 on average) were 25% off, and 100% had the right sign. So rev-vdW-DF2 missed our pass mark (0.2 eV and 25%, with differences under 50% off and 85% right in sign). Trends between faces are barely tested. No measured case had a halogen, a precursor or a large ligand, or was on Mo or a compound.", "A random 75 early fragments were searched again, about three times as hard and from another seed. In rev-vdW-DF2 that found a state over 0.1 eV lower (3% of a mean formation energy) in 6 of them, by at most 0.8 eV. The larger ones among them had had about 50 to 65 starts on PET-MAD, where later ones have 112."], "first_starts_that_became_something_else_on_PET-MAD": {"SiH2* + Br*": 10, "SiHBr* + H*": 1}, "formation_energy_eV": {"reaction": "SiH4(g) + HBr(g) → SiH2Br* + 1.5 H2(g)", "rev-vdW-DF2": -1.77, "r²SCAN+rVV10": -1.87, "optB88-vdW": -1.76, "RPBE": -1.05, "range": "0.82 eV, 51% of their mean size (0.11 eV without RPBE)", "signs": "agree"}, "in_rev-vdW-DF2": {"bonded": "Si to 1 Si and 1 Ti; H to 1 Ti", "bonds_to_the_slab_Å": {"Si1–Si(s)": [2.3], "Si1–Ti(s)": [2.88], "H2–Ti(s)": [1.97]}, "own_bonds_Å": {"Si1–H2": 1.56, "Si1–H3": 1.49, "Si1–Br4": 2.24}, "bader_charge_e": -0.26, "bader_charges_e": {"Si1": 1.68, "H2": -0.66, "H3": -0.62, "Br4": -0.66}, "work_function_eV": {"clean": 4.95, "with_it": 4.89}, "d_band_centre_of_the_bonded_atoms_when_clean_eV": 1.01, "largest_move_of_a_slab_atom_Å": 0.26, "wavenumbers_cm-1": "29 38 86 176 285 419 431 652 721 1125 1724 2169", "poses_and_their_eV_above_it_on_the_structures_mesh": [["Si to 1 Si and 1 Ti; H to 1 Ti", 0.0], ["Si to 1 Si", 0.2], ["Si to 1 Si", 0.28], ["Si to 1 Si; Br to 2 Ti", 0.45]], "structure_Å": "Si1 0.00 0.00 1.48; H2 1.06 1.04 0.99; H3 -0.97 0.81 2.27; Br4 1.18 -1.25 2.91; Ti(s) 1.06 1.05 -0.98; Si(s) -0.79 -1.08 -0.39"}, "run_times": ["a search for a fragment's poses with the learned potential PET-MAD (94 atoms): 139 s on 16 vCPUs (AMD EPYC).", "relaxations with a learned potential, and not DFT (94 atoms): 17 s on one shared H100.", "rev-vdW-DF2 relaxation of a slab, 6 runs (90 to 94 atoms): 52 to 335 s each on 16 vCPUs (AMD EPYC, Intel Xeon).", "rev-vdW-DF2 single point on a slab, with a search for lower electronic states, 3 runs (90 to 94 atoms): 31 to 753 s each on 16 vCPUs (AMD EPYC, Intel Xeon).", "r²SCAN+rVV10 single point on a slab, with a search for lower electronic states, 2 runs (90 to 94 atoms): 119 to 155 s each on 16 vCPUs (AMD EPYC).", "optB88-vdW single point on a slab, with a search for lower electronic states, 2 runs (90 to 94 atoms): 33 to 53 s each on 16 vCPUs (AMD EPYC).", "RPBE single point on a slab, with a search for lower electronic states, 2 runs (90 to 94 atoms): 44 to 126 s each on 16 vCPUs (AMD EPYC, Intel Xeon).", "rev-vdW-DF2 force constants of an adsorbate by finite differences in the DFT code (94 atoms): 263 s on 16 vCPUs (AMD EPYC)."]}